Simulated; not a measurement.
{"material": "amorphous Ti₀.₉Zn₀.₁O₁.₉ on GaN", "family": "amorphous insulators on GaN and silicon carbide", "design": {"channel": "GaN", "host": "Ti", "guest": "Zn", "share": 0.1, "nitrogen": 0}, "what": "one cell of amorphous Ti₀.₉Zn₀.₁O₁.₉", "formula": "Ti33Zn4O70", "method": "Quenched from the melt with the learned potential PET-MAD, which also gave the vibrations, and relaxed with its cell in r²SCAN (our DFT code). The gap with vibrations is from one snapshot, so its difference from the gap at rest is noisy. A gap is at Γ. It passes over one filled level for every 20 anions, and up to as many empty ones that are spread over fewer than ten atoms. The number of empty levels that are passed over is 0 in r²SCAN, 0 in HSE06, and in dielectric-dependent PBE0 0 at rest and 2 in the snapshot. So those four gaps may not all end on the same level. With no empty level passed over in each, and the same filled ones, the gaps would be 3.23, 4.42, 4.87 and 4.52 eV. Our DFT code is version 0.2.0, and VASP is version 6.6.1, in our patched build r10. PET-MAD gives forces in two ways, as the gradient of its energy and by a quicker direct prediction, which needn't agree with it. This cell was quenched with the gradient, and the glasses in the method's own check against measurements with the direct forces. The optical permittivity is from r²SCAN in VASP.", "check_against_measurements": {"summary": "Barriers for holes were compared with 18 photoemission values from three groups, mostly of simple oxides on GaN. A change of insulator within one group's values was 0.63 eV off, against 1.03 eV for predicting no change, but among the metal oxides alone it was hardly better than predicting no change. Barriers for electrons failed the same check (1.6 eV off, no better than no change), and oxynitrides, the interface's own dipole and the other properties are unchecked.", "properties": {"barrier for holes": {"bar": "missed, with an error in a change of 0.63 eV, where 0.5 was allowed and predicting no change gives 1.03", "least_change_taken_as_resolved": "0.65 eV"}}, "failed": {"barrier for electrons": "an error in a change of 1.63 eV, against a bar of 0.50 and 1.60 for predicting no change"}}, "known_limit": "Against 12 measured cases on GaN and SiC, ten of this method's conduction edges were within about 0.8 eV, as often high as low. MgO's was about 3 eV too low, and that of an oxide of Al and Ti 1.5 eV too high. So a change in the barrier for electrons between insulators was no better than predicting none.", "caveats": ["By our own rule, a cell is partly crystallised if its cations' strongest Bragg peak is over half a perfect crystal's. Glassy ones have 0.15 to 0.4 of it, and some lie between.", "The hybrid's gaps of these glasses can miss those of real films by about 2 eV either way. Silica's is 9.9 eV against a measured 8.9 (Afanas'ev and Stesmans, 2000), and MgO's barriers on GaN are 2.3 eV for holes and 0.1 for electrons, against a measured 1.2 and 2.8 (Supardan and colleagues, 2019)."], "quench_ps": 13.8, "partly_crystallised": false, "density_g_cm3": 3.451, "optical_permittivity_zz": 4.588, "gap_ev": {"r2scan": 3.226, "hse06": 4.415, "dielectric_dependent_pbe0": 4.875, "dielectric_dependent_pbe0_with_vibrations": 4.745}, "cations": {"Ti": {"anions_around": 5.273, "median_bond_angstrom": 1.915}, "Zn": {"anions_around": 4.25, "median_bond_angstrom": 1.967}}, "largest_force_left_ev_angstrom": 0.057, "structure_from_learned_potential": {"lattice_angstrom": [[11.345, 0.0, 0.0], [0.0, 11.345, 0.0], [0.0, 0.0, 11.345]], "sites_fractional": [["O", 0.0157, 0.3946, 0.7847], ["O", 0.8869, 0.0296, 0.7359], ["O", 0.8426, 0.8013, 0.649], ["O", 0.5768, 0.3457, 0.916], ["O", 0.6102, 0.236, 0.6594], ["O", 0.6979, 0.2813, 0.1148], ["Ti", 0.2461, 0.7683, 0.7245], ["Ti", 0.1864, 0.384, 0.3672], ["Ti", 0.4369, 0.958, 0.1428], ["Ti", 0.316, 0.7333, 0.0333], ["Ti", 0.4268, 0.2612, 0.9226], ["Ti", 0.4412, 0.7497, 0.3074], ["Ti", 0.62, 0.658, 0.7668], ["O", 0.797, 0.4084, 0.3372], ["O", 0.0876, 0.2433, 0.3707], ["O", 0.4666, 0.4245, 0.1222], ["Ti", 0.9437, 0.0531, 0.8812], ["O", 0.1426, 0.2518, 0.0091], ["O", 0.5455, 0.8406, 0.1879], ["Ti", 0.6962, 0.3989, 0.0037], ["O", 0.1388, 0.7725, 0.067], ["O", 0.7124, 0.683, 0.2573], ["Zn", 0.3671, 0.496, 0.7442], ["Ti", 0.1511, 0.8967, 0.1718], ["O", 0.2502, 0.0136, 0.1048], ["O", 0.3126, 0.2628, 0.3617], ["O", 0.3426, 0.1415, 0.8561], ["O", 0.8112, 0.6315, 0.4695], ["O", 0.5635, 0.7858, 0.4175], ["Zn", 0.2252, 0.5971, 0.5094], ["Ti", 0.7221, 0.7458, 0.4017], ["Ti", 0.0284, 0.3698, 0.6231], ["O", 0.8052, 0.0477, 0.0085], ["Ti", 0.0634, 0.1243, 0.4827], ["O", 0.5544, 0.0638, 0.0818], ["O", 0.243, 0.7519, 0.8878], ["O", 0.9976, 0.9387, 0.1619], ["O", 0.6227, 0.7931, 0.8566], ["Ti", 0.8578, 0.9129, 0.0853], ["O", 0.675, 0.1523, 0.2997], ["O", 0.9396, 0.2899, 0.1581], ["O", 0.0151, 0.9605, 0.531], ["Zn", 0.6601, 0.3252, 0.2837], ["Ti", 0.2288, 0.1162, 0.9737], ["O", 0.3279, 0.8098, 0.1857], ["O", 0.3526, 0.2353, 0.0537], ["O", 0.9348, 0.2057, 0.9123], ["O", 0.7258, 0.0404, 0.5439], ["Ti", 0.6951, 0.1102, 0.1299], ["O", 0.6455, 0.5467, 0.0467], ["O", 0.2137, 0.0604, 0.4646], ["Ti", 0.9868, 0.3252, 0.0091], ["O", 0.3046, 0.501, 0.3933], ["O", 0.2742, 0.6203, 0.6737], ["Ti", 0.945, 0.3274, 0.3178], ["O", 0.5636, 0.026, 0.77], ["O", 0.6661, 0.4358, 0.5507], ["O", 0.41, 0.0263, 0.2863], ["O", 0.0661, 0.2063, 0.6136], ["O", 0.4104, 0.8966, 0.9823], ["O", 0.948, 0.883, 0.9413], ["Ti", 0.1473, 0.866, 0.4849], ["O", 0.0874, 0.8027, 0.7473], ["O", 0.2514, 0.4064, 0.2061], ["O", 0.7667, 0.9811, 0.2123], ["O", 0.2694, 0.866, 0.5938], ["O", 0.4991, 0.5685, 0.8311], ["Ti", 0.5831, 0.0853, 0.6195], ["Ti", 0.5042, 0.8986, 0.8466], ["Ti", 0.4137, 0.4487, 0.2779], ["Ti", 0.5329, 0.3319, 0.5497], ["O", 0.1544, 0.8733, 0.3284], ["O", 0.1466, 0.4303, 0.5348], ["Ti", 0.9047, 0.5158, 0.8113], ["Zn", 0.9455, 0.6838, 0.5834], ["O", 0.3489, 0.7431, 0.4379], ["Ti", 0.6393, 0.7084, 0.1171], ["O", 0.7602, 0.7847, 0.0579], ["Ti", 0.3568, 0.1215, 0.4075], ["O", 0.5247, 0.3751, 0.3687], ["O", 0.413, 0.8214, 0.7414], ["O", 0.0892, 0.4567, 0.0261], ["Ti", 0.0623, 0.771, 0.9033], ["O", 0.1084, 0.045, 0.8971], ["O", 0.9061, 0.1231, 0.3911], ["Ti", 0.7744, 0.0444, 0.3739], ["O", 0.4879, 0.9568, 0.5506], ["O", 0.8083, 0.8806, 0.4171], ["O", 0.9832, 0.6359, 0.8804], ["O", 0.0946, 0.7157, 0.5096], ["O", 0.3032, 0.5714, 0.0344], ["O", 0.0424, 0.4489, 0.3154], ["O", 0.473, 0.6046, 0.2657], ["Ti", 0.8619, 0.9432, 0.6023], ["O", 0.9139, 0.3412, 0.5059], ["O", 0.4808, 0.6867, 0.0356], ["O", 0.7515, 0.5689, 0.7868], ["Ti", 0.2324, 0.3994, 0.0474], ["Ti", 0.452, 0.8092, 0.5622], ["Ti", 0.4667, 0.5267, 0.9953], ["O", 0.9216, 0.5195, 0.6356], ["O", 0.3443, 0.4036, 0.9004], ["O", 0.4787, 0.1711, 0.5055], ["O", 0.8485, 0.4212, 0.9485], ["O", 0.57, 0.7039, 0.6235], ["O", 0.4188, 0.3952, 0.6248], ["Ti", 0.8052, 0.4675, 0.4975]]}, "structure_after_r2scan": {"lattice_angstrom": [[11.114, -0.034, 0.014], [-0.034, 11.418, -0.195], [0.014, -0.195, 11.231]], "sites_fractional": [["O", 0.0196, 0.3893, 0.7921], ["O", 0.8916, 0.0325, 0.7382], ["O", 0.8309, 0.8064, 0.6533], ["O", 0.5787, 0.3784, 0.9124], ["O", 0.5441, 0.2423, 0.7025], ["O", 0.692, 0.2839, 0.1156], ["Ti", 0.2341, 0.7615, 0.7193], ["Ti", 0.2023, 0.3535, 0.3735], ["Ti", 0.4357, 0.9674, 0.1361], ["Ti", 0.3197, 0.7348, 0.0234], ["Ti", 0.4356, 0.2613, 0.858], ["Ti", 0.4325, 0.7711, 0.3008], ["Ti", 0.6274, 0.6602, 0.7441], ["O", 0.8009, 0.4182, 0.3426], ["O", 0.0801, 0.2282, 0.3661], ["O", 0.437, 0.4363, 0.1048], ["Ti", 0.9507, 0.0474, 0.8851], ["O", 0.1657, 0.249, 0.0006], ["O", 0.5448, 0.8461, 0.1861], ["Ti", 0.7004, 0.4031, 0.011], ["O", 0.1353, 0.7784, 0.0629], ["O", 0.6856, 0.6875, 0.2924], ["Zn", 0.3569, 0.5002, 0.7375], ["Ti", 0.1542, 0.9093, 0.1624], ["O", 0.2666, 0.0218, 0.0973], ["O", 0.3118, 0.2419, 0.4106], ["O", 0.3226, 0.1515, 0.8071], ["O", 0.8057, 0.6292, 0.4888], ["O", 0.5414, 0.8275, 0.4188], ["Zn", 0.1986, 0.5783, 0.5043], ["Ti", 0.6982, 0.7444, 0.4457], ["Ti", 0.0331, 0.3578, 0.6281], ["O", 0.8038, 0.0465, 0.0132], ["Ti", 0.0662, 0.1089, 0.4837], ["O", 0.5595, 0.0651, 0.0944], ["O", 0.2404, 0.7672, 0.8817], ["O", 0.0027, 0.9644, 0.1479], ["O", 0.6407, 0.788, 0.8436], ["Ti", 0.8573, 0.9149, 0.0905], ["O", 0.6895, 0.1648, 0.3059], ["O", 0.9452, 0.2951, 0.1553], ["O", 0.0193, 0.9452, 0.536], ["Zn", 0.6615, 0.332, 0.2874], ["Ti", 0.2479, 0.1168, 0.9504], ["O", 0.3244, 0.8183, 0.1764], ["O", 0.3964, 0.2167, 0.003], ["O", 0.9477, 0.2002, 0.9201], ["O", 0.7127, 0.0498, 0.5624], ["Ti", 0.7031, 0.1159, 0.1375], ["O", 0.6448, 0.5448, 0.0667], ["O", 0.2156, 0.0381, 0.4627], ["Ti", 0.0004, 0.3275, 0.0091], ["O", 0.2976, 0.5005, 0.3869], ["O", 0.2672, 0.6176, 0.6624], ["Ti", 0.9522, 0.3345, 0.3196], ["O", 0.5645, 0.0207, 0.7783], ["O", 0.6691, 0.422, 0.5664], ["O", 0.4103, 0.0182, 0.2966], ["O", 0.0677, 0.1958, 0.6153], ["O", 0.4194, 0.8968, 0.9752], ["O", 0.9385, 0.8768, 0.9368], ["Ti", 0.1513, 0.8544, 0.4727], ["O", 0.0689, 0.7712, 0.7406], ["O", 0.2676, 0.3649, 0.2146], ["O", 0.7675, 0.9831, 0.2211], ["O", 0.2592, 0.8694, 0.6067], ["O", 0.5015, 0.5789, 0.8105], ["Ti", 0.5691, 0.0943, 0.6331], ["Ti", 0.5146, 0.8864, 0.8415], ["Ti", 0.4104, 0.4642, 0.2727], ["Ti", 0.5262, 0.3372, 0.5468], ["O", 0.1368, 0.8701, 0.3142], ["O", 0.1561, 0.4123, 0.5426], ["Ti", 0.9075, 0.5114, 0.816], ["Zn", 0.9499, 0.6889, 0.6063], ["O", 0.3278, 0.7726, 0.4308], ["Ti", 0.6386, 0.7086, 0.1391], ["O", 0.7701, 0.7751, 0.0828], ["Ti", 0.3719, 0.0963, 0.4321], ["O", 0.52, 0.3892, 0.3637], ["O", 0.4237, 0.8091, 0.7291], ["O", 0.1145, 0.4493, 0.0398], ["Ti", 0.0553, 0.7668, 0.9071], ["O", 0.1169, 0.0313, 0.8948], ["O", 0.9023, 0.0948, 0.4195], ["Ti", 0.7607, 0.0415, 0.3857], ["O", 0.448, 0.9906, 0.5603], ["O", 0.786, 0.8803, 0.4363], ["O", 0.9839, 0.6259, 0.9], ["O", 0.0899, 0.7093, 0.5013], ["O", 0.3064, 0.5789, 0.0083], ["O", 0.0571, 0.4445, 0.3258], ["O", 0.4592, 0.6223, 0.2604], ["Ti", 0.8589, 0.9441, 0.6025], ["O", 0.9157, 0.3383, 0.5076], ["O", 0.4912, 0.6902, 0.0257], ["O", 0.7537, 0.5703, 0.7812], ["Ti", 0.2607, 0.3877, 0.0461], ["Ti", 0.4366, 0.8292, 0.556], ["Ti", 0.4792, 0.5311, 0.9772], ["O", 0.9345, 0.5177, 0.641], ["O", 0.3466, 0.4003, 0.8776], ["O", 0.5166, 0.1777, 0.4901], ["O", 0.8555, 0.4202, 0.9528], ["O", 0.5878, 0.7164, 0.5898], ["O", 0.4056, 0.4091, 0.6031], ["Ti", 0.809, 0.4677, 0.506]]}, "run_times": ["r²SCAN and HSE06 on the channel's crystal in our DFT code (4 atoms): 11 s on 16 vCPUs (Intel Xeon).", "melt and quench of the insulator on the channel with PET-MAD, 10 runs (290 atoms): 665 to 1,755 s each on 16 vCPUs (AMD EPYC, Intel Xeon).", "r²SCAN relaxation of the stack in our DFT code, 10 runs (380 atoms): 448 to 1,219 s each on 16 vCPUs (AMD EPYC, Intel Xeon).", "melt, quench and vibrations of the glass with PET-MAD, on its energy's gradient, 6 runs (107 atoms): 3,461 to 3,886 s each on 4 vCPUs (AMD EPYC).", "r²SCAN relaxation of the glass in our DFT code, 6 runs (107 atoms): 216 to 431 s each on 16 vCPUs (AMD EPYC).", "levels of the glass in our DFT code, once with HSE06 and twice with dielectric-dependent PBE0, 6 runs (107 atoms): 321 to 784 s each on 16 vCPUs (AMD EPYC, Intel Xeon)."]}